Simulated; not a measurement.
{"title": "SiCl₂(g) → SiCl₂*, at two bonded surface atoms (bare Si and bare C) on otherwise H-covered 4H-SiC(11-20)", "sort": "addition to dangling bonds", "process": "epitaxy on 4H-SiC from the vapour, or its doping, pretreatment or contamination", "equation": "SiCl₂(g) → SiCl₂*", "surface": "H-covered 4H-SiC(11-20): the unreconstructed a-plane. Each dangling bond bears H, except at the reacting site. The site is two bonded surface atoms (Si and C), which are bare. What it costs to uncover a site isn't counted. In the equation, * marks a group on the surface.", "molecules": ["dichlorosilylene"], "series": [{"series": "addition to dangling bonds, as the face changes (reaction: SiCl₂(g) → SiCl₂*; crystal: 4H-SiC; cover of the other sites: H)", "what_changes": "the face", "here": "(11-20), at two bonded surface atoms (bare Si and bare C)"}, {"series": "addition to dangling bonds, as the reaction changes (crystal: 4H-SiC; face: (11-20); cover of the other sites: H; at two bonded surface atoms (bare Si and bare C))", "what_changes": "the reaction", "here": "SiCl₂(g) → SiCl₂*"}], "method": {"slab": "The slab has 5 atomic layers, and was built at the bulk's r²SCAN+rVV10 lattice constants. Its lowest layer is held, as is the underside's ending of H. The top's reconstruction and cover were chosen, and weren't tested against others. For this record DFT relaxed all but the 32 held atoms of the slab's 110 (Si₄₀C₄₀H₃₀), in a periodic cell of 10.65 by 10.07 Å at 90° (1.07 nm²) that is 25 Å high.", "dft": "Plane-wave PAW DFT in our DFT code, with a cutoff of 510 eV (around which the plane waves fade out), a 2×2 mesh of k-points shifted from Γ by 0.5 and 0.5 of a step, Gaussian smearing of 0.02 eV and a dipole correction. Each gas is one molecule in a box, at the same cutoff. Structures were converged on r²SCAN+rVV10's own forces, to 0.03 eV/Å unless a doubt says otherwise, by our optimiser, in which a learned potential only chooses the next point. Each energy is then a single point with a search for lower electronic states, magnetic ones included. The values in HSE06-D3(BJ), rev-vdW-DF2, RPBE and ωB97M-V are such single points on r²SCAN+rVV10's structures, and not those methods' own minima or saddles. RPBE has no dispersion term, so can put a state that dispersion binds, as it does a large adsorbed molecule, far too high.", "search": "Paths were searched with the potential PET-MAD (PET-MAD-S 1.6, learned from r²SCAN without spin), with D3(BJ) added. From 1 choice of reacting atoms it relaxed 80 poses with the bonds half made, tried to climb from 3 of them to saddles, and drove the bonds from 10 other starts, and found 4 paths, repeats included. One of the lowest paths was then tried in DFT. A lower path, or another reaction altogether, may exist. Any barrier between the gas and the path's start wasn't searched for in DFT.", "zero_point_terms": "They are harmonic, from the vibrations of 14 atoms at and around the reacting bonds, with all the others held. Each is for r²SCAN+rVV10's own states, and needn't suit a method whose value is between others."}, "known_errors": ["This sort of step missed our check against measurements. Against the measured activation energy of acetylene's sticking on Si(001), with zero-point terms added and the lowest of our mechanisms, r²SCAN+rVV10 was 0.50 eV too low (311% of its size). On the same structures the error was 0.48 eV (302%) in HSE06-D3(BJ), 0.41 eV (255%) in rev-vdW-DF2, 0.01 eV (6%) in RPBE. An apparent activation energy of sticking is only a rough measure of the saddle's energy from the gas.", "In 94 random steps of this kind, a second search with two to four times the tries found a path more than 0.1 eV lower, or one with no barrier, in 6, where barriers averaged 1.0 eV. Six slower ones hadn't ended, and neither search can find a mechanism that wasn't among its routes.", "On our structures, mostly of non-metals, VASP's single points repeated 133 of r²SCAN+rVV10's barriers to 0.008 eV on average (1% of their mean size), and 159 reaction energies to 0.012 eV (1%). A finer k-mesh moved such values by under 0.01 eV on average (under 1%), and by 0.17 eV at most.", "Energies are electronic ones, extrapolated to no smearing, with no zero-point, thermal or entropy terms and no spin–orbit coupling. They hold for this slab and coverage, and the slab's size wasn't varied for this case."], "reacting_bonds": {"site_and_mechanism": "the Si atom bridges the two sites", "bonds_to_form": ["Si111–Si9", "Si111–C8"]}, "outcome": "No barrier was found along this path. DFT followed it downhill to the reacted state. It starts 0.36 eV below the reactants apart, with the gas's nearest atom 3.5 Å from one of the surface's.", "values": [{"quantity": "barrier from the path's start to its end", "definition": "No saddle was found, in r²SCAN+rVV10. The other methods didn't test that.", "eV": {"r²SCAN+rVV10": 0.0}}, {"quantity": "reaction energy", "definition": "The energy of the path's end less that of the reactants apart. It's negative where the step releases energy. The product is the minimum in which this path ends, and may not be the lowest.", "eV": {"r²SCAN+rVV10": -2.22, "HSE06-D3(BJ)": -2.42, "rev-vdW-DF2": -1.87, "RPBE": -1.13, "ωB97M-V": -2.02}, "agreement": "The slab's 4 methods with dispersion agree on the sign, and span 0.55 eV, or 25% of r²SCAN+rVV10's value. RPBE, without dispersion, has the same sign as r²SCAN+rVV10.", "zero_point_term_to_add_eV": {"r²SCAN+rVV10": 0.09}}], "states": {"about": "All of these are r²SCAN+rVV10's, unless a key names another method. An atom's number is its place in the cell, and a bonded neighbour is any atom within about 1.3 times the sum of the covalent radii, which at a saddle can be a mere contact. Energies count from the surface before the step, with any arriving gas far away. Stiff vibrations are the harmonic ones above 1300 cm⁻¹, of the atoms around the reacting bonds alone. A slab's gap and edges are those of the whole thin slab at its k-points, surface states and underside included, so they aren't the material's own. Those points omit Γ, so they can overstate even the slab's gap, and serve only to compare states. Where a molecule has no bound empty level, its LUMO is a state of its box. The dipole is the whole cell's, and is positive where its positive end is on top.", "in_order": [{"state": "the surface before the step", "is": "a minimum", "stiff_vibrations_per_cm": [2137, 2199, 3047], "bonded_neighbours_Å": {"C8": "Si9 1.73, Si6 1.82, Si26 1.84", "Si9": "C8 1.73, C11 1.83, C23 1.83"}, "bader_charges_e": {"C8": -2.76, "Si9": 2.71}, "gap_eV": {"r²SCAN+rVV10": 2.04, "HSE06-D3(BJ)": 2.71}, "band_edges_from_the_vacuum_eV": {"r²SCAN+rVV10": {"highest_filled": -5.06, "lowest_empty": -3.02}, "HSE06-D3(BJ)": {"highest_filled": -5.43, "lowest_empty": -2.73}}, "dipole_e_Å": -0.06}, {"state": "the arriving gas", "is": "a molecule of SiCl₂", "bonded_neighbours_Å": {"Si111": "Cl112 2.08, Cl113 2.08"}, "bader_charges_e": {"Si111": 1.51}, "homo_lumo_gap_eV": {"r²SCAN+rVV10": 3.3, "HSE06-D3(BJ)": 4.12}}, {"state": "the path's start", "is": "no minimum, but the point from which DFT's free relaxation began, as the potential's search placed it", "energy_eV": -0.36, "lengths_Å": {"Si111–Si9": 4.03, "Si111–C8": 3.78}}, {"state": "the path's end", "is": "a minimum", "energy_eV": -2.22, "lengths_Å": {"Si111–Si9": 2.26, "Si111–C8": 1.91}, "stiff_vibrations_per_cm": [2231, 2267, 3038], "bonded_neighbours_Å": {"C8": "Si6 1.89, Si26 1.89, Si9 1.90, Si111 1.91", "Si9": "C23 1.86, C11 1.87, C8 1.90, Si111 2.26", "Si111": "C8 1.91, Cl112 2.07, Cl113 2.08, Si9 2.26"}, "bader_charges_e": {"C8": -2.84, "Si9": 2.28, "Si111": 2.01, "sum over the atoms from the gas": 0.48}, "gap_eV": {"r²SCAN+rVV10": 3.23, "HSE06-D3(BJ)": 3.84}, "dipole_e_Å": -0.32}]}, "structures": {"about": "Positions in Å of the reacting groups and the atoms that hold them, with the vacuum along +z. The slab is periodic in its plane, so two bonded atoms may be printed a cell apart. The minima and saddles are r²SCAN+rVV10's.", "the path's start": "Si6 6.22 2.56 13.34; C8 6.20 4.38 13.34; Si9 4.65 5.11 13.08; C11 4.46 6.91 13.30; C23 3.53 4.39 11.83; Si26 7.11 5.04 11.87; Si111 5.47 4.86 17.02; Cl112 5.17 3.12 18.14; Cl113 7.35 5.44 17.71", "the path's end": "Si6 6.20 2.51 13.28; C8 6.22 4.40 13.40; Si9 4.44 5.05 13.31; C11 4.47 6.93 13.31; C23 3.52 4.39 11.83; Si26 7.13 5.04 11.88; Si111 5.59 4.58 15.20; Cl112 6.18 3.12 16.53; Cl113 5.76 6.22 16.47"}, "run_times": ["relaxations with the learned potential PET-MAD and D3(BJ) (110 atoms): 23 s on 8 vCPUs (AMD EPYC).", "search for the step's paths with the learned potential PET-MAD and D3(BJ) (113 atoms): 632 s on 16 vCPUs (AMD EPYC).", "r²SCAN+rVV10 relaxation in our DFT code, with the learned potential PET-MAD choosing the steps (110 atoms): 72 s on 16 vCPUs (Intel Xeon).", "r²SCAN+rVV10 single point in our DFT code, with a search for lower electronic states, 3 runs (110 to 113 atoms): 66 to 137 s each on 16 vCPUs (AMD EPYC, Intel Xeon).", "r²SCAN+rVV10 relaxation of a molecule in our DFT code, with the learned potential PET-MAD choosing the steps (3 atoms): 15 s on 8 vCPUs (AMD EPYC).", "r²SCAN+rVV10 single point of a molecule in our DFT code, with a search for lower electronic states (3 atoms): 24 s on 8 vCPUs (AMD EPYC).", "r²SCAN+rVV10 search for saddles and their ends in our DFT code, with the learned potential PET-MAD choosing the steps (113 atoms): 335 s on 16 vCPUs (Intel Xeon).", "rev-vdW-DF2 single point of a molecule in our DFT code, with a search for lower electronic states (3 atoms): 11 s on 8 vCPUs (AMD EPYC).", "RPBE single point of a molecule in our DFT code, with a search for lower electronic states (3 atoms): 6 s on 8 vCPUs (AMD EPYC).", "HSE06-D3(BJ) single point of a molecule in our DFT code, with a search for lower electronic states (3 atoms): 16 s on 8 vCPUs (AMD EPYC).", "ωB97M-V single point of a molecule in our DFT code, with a search for lower electronic states (3 atoms): 31 s on 8 vCPUs (AMD EPYC).", "rev-vdW-DF2 single point in our DFT code, with a search for lower electronic states, 2 runs (110 to 113 atoms): 36 to 91 s each on 16 vCPUs (AMD EPYC, AMD EPYC 9755).", "RPBE single point in our DFT code, with a search for lower electronic states, 2 runs (110 to 113 atoms): 43 to 68 s each on 16 vCPUs (AMD EPYC, Intel Xeon).", "HSE06-D3(BJ) single point in our DFT code, with a search for lower electronic states, 2 runs (110 to 113 atoms): 262 to 584 s each on 16 vCPUs (AMD EPYC, AMD EPYC 9755).", "ωB97M-V single point in our DFT code, with a search for lower electronic states, 2 runs (110 to 113 atoms): 1,112 to 1,570 s each on 16 vCPUs (AMD EPYC).", "r²SCAN+rVV10 force constants by finite differences in our DFT code, 2 runs (110 to 113 atoms): 603 to 827 s each on 16 vCPUs (AMD EPYC, Intel Xeon).", "r²SCAN+rVV10 force constants by finite differences in our DFT code (3 atoms): 42 s on 8 vCPUs (AMD EPYC)."]}